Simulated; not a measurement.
{"formula": "YNi5Al7", "space_group": "Imm2", "property": "Bader charges", "method": {"name": "r²SCAN, with Bader's analysis of the density", "program": "our DFT code", "known_error": "In our tests on over 100 crystals, our DFT code's and VASP's mean charges of an element differed by 0.01 e in the median, and by about 0.3 e at most, in perchlorates, where our DFT code's match a calculation with all the electrons."}, "notes": ["Sites are numbered by element in the order of the structure's list, and are given only where an element's atoms differ by 0.05 e or more.", "A Bader charge is not an oxidation state: in a salt it's usually smaller, and in an alloy it also counts how the atoms share the space.", "Our own script averages the atoms' charges, and gives any maximum of the density on a bond between two like atoms of a non-metal or metalloid to those atoms.", "Electrons between the atoms, as in an electride, count as an atom's unless the density has a maximum there."], "structure": {"cell": {"a": 4.943, "b": 8.594, "c": 8.43}, "sites": [["Y", "2a", 0, 0, 0], ["Ni", "2b", 0, 0.5, 0.276], ["Ni", "8e", 0.2481, 0.2587, 0.7528], ["Al", "2a", 0, 0, 0.3506], ["Al", "2a", 0, 0, 0.6634], ["Al", "2b", 0, 0.5, 0.7309], ["Al", "4d", 0, 0.2908, 0.4937], ["Al", "4d", 0, 0.346, 0.0203]], "relaxed_in": "r²SCAN", "starting_structure": "a calculated one from the Alexandria database"}, "values": {"mean_charges_e": {"Y": 1.57, "Ni": -1.88, "Al": 1.12}, "charges_of_unlike_sites_e": {"Ni1": -1.29, "Ni2": -2.03, "Al1": 0.88, "Al2": 0.93, "Al3": 1.39, "Al4": 1.25, "Al5": 1.07}, "mean_basin_volumes_Å3": {"Y": 14.5, "Ni": 19.0, "Al": 10.0}}, "ground_state": {"method": "r²SCAN", "program": "our DFT code", "energy_above_hull_meV_per_atom": 60, "magnetic_order": "none"}, "run_times": {"this_property": ["Our DFT code, r²SCAN single point with Bader charges (13 atoms, 500 k-points): 18 s on 16 vCPUs (AMD EPYC)."]}}